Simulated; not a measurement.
{"formula": "SrNiIn6", "space_group": "P4/mmm", "property": "relaxed structure and formation energy", "method": {"name": "r²SCAN", "program": "dft", "known_error": "On alloys and other crystals with few anions or none in our tests, it missed measured formation enthalpies by 0.05 eV per atom and volumes by 1.5% on average. Its competing phases and elements may have used any of our builds. Put on one zero, their energies agreed within 0.13 meV per atom in nine of ten, but about one magnetic run in fifty ended in another state."}, "notes": ["A learned potential took the relaxation's first steps, and DFT finished it. No distortion of lower symmetry was looked for, except any that an order of spins or orbitals brings, so the crystal may be unstable against one.", "The hull is built from a list of measured and predicted phases of these elements, in the same method. Most of those were relaxed by a learned potential and then loosely by DFT, which in a few left the potential's cell as it was.", "In our tests the cohesive energies of 22 transition metals missed by 0.4 eV per atom on average, and a compound carries its elements' errors in proportion.", "The states at the Fermi level are averaged over about 0.1 eV.", "A label such as In1 counts that element's sites, in the structure's order.", "The formation energy is relative to fcc Sr (ferromagnetic in r²SCAN, unlike the real metal; the moments lower that metal by about 8 meV per Sr atom), ferromagnetic fcc Ni and tetragonal In.", "Our list of phases has no other structure of this formula, so none was compared."], "structure": {"cell": {"a": 4.615, "c": 9.351}, "sites": [["Sr", "1a", 0, 0, 0], ["Ni", "1b", 0, 0, 0.5], ["In", "2h", 0.5, 0.5, 0.1481], ["In", "4i", 0, 0.5, 0.3431]], "relaxed_in": "r²SCAN", "before_relaxation": {"source": "a calculated one from the Alexandria database", "space_group": "P4/mmm", "cell": {"a": 4.701, "c": 9.397}, "sites": [["Sr", "1a", 0, 0, 0], ["Ni", "1b", 0, 0, 0.5], ["In", "2h", 0.5, 0.5, 0.148], ["In", "4i", 0, 0.5, 0.3431]]}}, "values": {"formation_energy_eV_per_atom": -0.303, "energy_above_hull_meV_per_atom": 25, "cohesive_energy_eV_per_atom": 2.91, "band_gap_eV": 0.0, "states_at_fermi_level_per_eV_per_atom": 0.34, "unenhanced_sommerfeld_coefficient_mJ_per_K2_per_mol_of_atoms": 0.79, "density_g_per_cm3": 6.96, "volume_Å3_per_atom": 24.9, "magnetic_order": "none", "dimensions_of_bonding": 3, "is_polar": false, "nearest_neighbours_Å": {"Ni–In": 2.73, "In–In": 2.77, "Sr–In": 3.54}, "neighbours": {"Sr": "16 In (8 at 3.54 and 8 at 3.95 Å)", "Ni": "8 In at 2.73 Å [cube]", "In1": "5 In (1 at 2.77 and 4 at 2.94 Å) and 4 Sr at 3.54 Å", "In2": "2 Ni at 2.73 Å, 7 In (3 at 2.94 and 4 at 3.26 Å) and 2 Sr at 3.95 Å"}, "lowest_mixture_of_other_formulas": [{"formula": "SrIn4", "space_group": "I4/mmm", "share_of_atoms": 0.625, "formation_energy_eV_per_atom": -0.407, "structure_is_from": "the Materials Project"}, {"formula": "Ni3In7", "space_group": "Im-3m", "share_of_atoms": 0.25, "formation_energy_eV_per_atom": -0.183, "structure_is_from": "the Materials Project"}, {"formula": "Ni2In3", "space_group": "P-3m1", "share_of_atoms": 0.125, "formation_energy_eV_per_atom": -0.223, "structure_is_from": "the Materials Project"}], "energy_above_that_mixture_meV_per_atom": 25}, "notes_on_the_results": {"notes": ["No lower state came from starting with parallel or opposed spins."]}, "run_times": {"relaxation_and_ground_state": ["The learned potential PET-OMat, first guess at the structure, which DFT may not use (8 atoms): 9 s on 4 vCPUs (AMD EPYC).", "r²SCAN single point, 11 runs: from 7 s (8 atoms, 196 k-points, light settings) to 28 s (16 atoms, 100 k-points, spin-polarised, light settings) on 4 vCPUs (AMD EPYC), summing to 2.8 min.", "r²SCAN single point (16 atoms, 128 k-points, spin-polarised, light settings): 12 s on 16 vCPUs (AMD EPYC).", "r²SCAN relaxation (8 atoms, 192 k-points, 5 steps): 20 s on 4 vCPUs (AMD EPYC).", "r²SCAN single point with band energies (8 atoms, 216 k-points, bands at 121 k-points): 24 s on 4 vCPUs (AMD EPYC).", "Together these used 18 vCPU-minutes."]}}